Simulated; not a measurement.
{"formula": "TmMnO3", "space_group": "Pnma", "property": "effective masses", "method": {"name": "r²SCAN+U without spin–orbit coupling or phonons, as the bare bands' conductivity masses, averaged over each edge's carriers at 300 K", "program": "Our DFT code and BoltzTraP2 26.3.1", "known_error": "We have no test on magnets, whose masses depend strongly on the functional and the U."}, "notes": ["A carrier's mass is the harmonic mean over directions.", "The distance to the next band is the least at one k-point, among the states within 0.1 eV of the edge.", "A density-of-states mass is that of one band with both spins which would hold as many carriers.", "Real 4f levels, which are left out, can lie within the gap, and then take the place of a band edge.", "The moments are held in their order, which a real crystal may have lost at 300 K. Another order, even of nearly the same energy, can halve or double a heavy mass.", "These masses can depend strongly on the U, and with the same U two codes differed by a quarter in one of our tests. Real carriers in such a crystal may hop as small polarons, which are left out.", "Coordinates of k are in the reciprocal axes of the conventional cell.", "The remaining notes are on the crystal's structure and ground state.", "A real form can lie above another if it is made at high pressure or temperature. DFT can also misrank two forms, as r²SCAN puts rutile above anatase, and hcp Co above bcc.", "Tm is calculated as trivalent, with its 4f electrons held in the core, so their moment and levels are left out. Its PAW file is pslibrary's, regenerated with an added f projector that was set by agreement with VASP.", "Tm's empty 4f level may really lie below the conduction band, and narrow the gap.", "In our tests on oxides, the gap in r²SCAN with a U missed measured ones by 0.5 eV on average, and was about as often too wide as too narrow.", "r²SCAN+U can choose the wrong magnetic order, or give one to a crystal that really has none."], "caution": "Some of these results are doubtful; see the notes after them.", "values": {"electron_mass_mₑ": 1.6, "electron_masses_by_direction_mₑ": {"along b": 0.81, "along c": 2.5, "along a": 3.6}, "electron_density_of_states_mass_mₑ": 1.9, "effective_density_of_conduction_states_at_300_K_per_cm3": 6.4e+19, "conduction_bottom_at": "near k = (0.01, 0, 0.27)", "distance_to_the_next_conduction_band_of_its_spin_eV": 0.34, "distance_to_the_conduction_bottom_of_the_other_spin_eV": 1.9, "hole_mass_mₑ": 2.5, "hole_masses_by_direction_mₑ": {"along b": 1.7, "along a": 2.6, "along c": 4.8}, "hole_density_of_states_mass_mₑ": 2.7, "effective_density_of_valence_states_at_300_K_per_cm3": 1.1e+20, "valence_top_at": "near k = (0, 0, 0.17)", "distance_to_the_next_valence_band_of_its_spin_eV": 0.59, "distance_to_the_valence_top_of_the_other_spin_eV": 1.75}, "structure": {"cell": {"a": 5.778, "b": 7.32, "c": 5.205}, "sites": [["Tm", "4c", 0.0856, 0.25, 0.4806], ["Mn", "4a", 0, 0, 0], ["O", "4c", 0.4546, 0.25, 0.6239], ["O", "8d", 0.1713, 0.5581, 0.6978]], "relaxed_in": "r²SCAN+U (U = 1.7 eV on Mn)", "starting_structure": "a calculated one from the Materials Project"}, "ground_state": {"method": "r²SCAN+U", "program": "our DFT code", "energy_above_hull_meV_per_atom": 30, "magnetic_order_without_4f_moments": "ferromagnetic"}, "notes_on_the_results": {"notes": ["HSE06 puts the valence top at Γ, so the holes' masses may differ from these.", "The gap of these bands, 0.55 eV, is well under HSE06's, 1.94, but HSE06 can overstate the gaps of such compounds, so either may be the nearer.", "The real crystal may be a metal, without these band edges.", "The remaining notes are on the crystal's structure and ground state.", "The crystal lies 30 meV per atom above another structure of this formula, one from the Materials Project in space group P6_3cm.", "The gap depends on the magnetic order: on the k-points of the final runs in r²SCAN+U, an order with opposed spins at +3.8 meV per Mn has a gap about 0.8 eV wider than the given order's."]}, "run_times": {"this_property": ["Our DFT code, r²SCAN+U single point with band energies, 7 runs (20 atoms, 192 k-points, spin-polarised): from 17 s (bands at 2 k-points) to 43 s (bands at 320 k-points) on 16 vCPUs (AMD EPYC), summing to 3.6 min.", "BoltzTraP2, band interpolation and Boltzmann transport (20 atoms, 4 bands, 584 irreducible k-points): 19 s on 4 vCPUs (AMD EPYC).", "Together these used 59 vCPU-minutes."]}}